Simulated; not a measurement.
{"formula": "TaO2F", "space_group": "Cc", "property": "relaxed structure and formation energy", "method": {"name": "r²SCAN", "program": "dft", "known_error": "On oxides and halides in our tests, it missed measured formation enthalpies by 0.07 eV per atom and volumes by 1% on average. Its competing phases and elements may have used any of our builds. Put on one zero, their energies agreed within 0.13 meV per atom in nine of ten, but about one magnetic run in fifty ended in another state."}, "notes": ["A learned potential took the relaxation's first steps, and DFT finished it. No distortion of lower symmetry was looked for, except any that an order of spins or orbitals brings, so the crystal may be unstable against one.", "The values with spin–orbit coupling rest on a further run, with no atom moved. All the others leave it out.", "The hull is built from a list of measured and predicted phases of these elements, in the same method. Most of those were relaxed by a learned potential and then loosely by DFT, which in a few left the potential's cell as it was.", "In our tests the cohesive energies of 22 transition metals missed by 0.4 eV per atom on average, and a compound carries its elements' errors in proportion.", "A label such as O1 counts that element's sites, in the structure's order.", "The formation energy is relative to bcc Ta, O₂ molecules and F₂ molecules.", "In a wide-gap oxide of Ti, V, Nb, Ta, Mo or W, the gap in r²SCAN is typically 0 to 15% below the measured edge of absorption, by our tests.", "With spin–orbit coupling a gap in r²SCAN is usually too narrow, so it needn't be nearer the real one than the gap without."], "structure": {"cell": {"a": 9.372, "b": 5.57, "c": 5.584, "beta": 125.79}, "sites": [["Ta", "4a", 0, 0.2211, 0], ["O", "4a", 0.021, 0.0282, 0.7478], ["O", "4a", 0.2474, 0.2922, 0.2594], ["F", "4a", 0.4743, 0.0235, 0.7544]], "relaxed_in": "r²SCAN", "before_relaxation": {"source": "a guess, made by putting other elements into another crystal's structure, and relaxing or resizing it with learned potentials", "space_group": "Cc", "cell": {"a": 9.403, "b": 5.59, "c": 5.589, "beta": 126.44}, "sites": [["Ta", "4a", 0, 0.2211, 0], ["O", "4a", 0.0293, 0.0092, 0.7725], ["O", "4a", 0.2464, 0.3062, 0.2536], ["F", "4a", 0.4653, 0.0062, 0.7254]]}}, "values": {"formation_energy_eV_per_atom": -3.245, "energy_above_hull_meV_per_atom": 38, "cohesive_energy_eV_per_atom": 6.87, "band_gap_eV": 3.25, "gap_is_direct": true, "least_direct_gap_eV": 3.25, "density_g_per_cm3": 6.52, "volume_Å3_per_atom": 14.78, "magnetic_order": "none", "formation_energy_with_spin_orbit_eV_per_atom": -3.241, "band_gap_with_spin_orbit_eV": 3.13, "least_direct_gap_with_spin_orbit_eV": 3.13, "dimensions_of_bonding": 3, "is_polar": true, "nearest_neighbours_Å": {"Ta–O": 1.87, "Ta–F": 2.09}, "neighbours": {"Ta": "4 O (1 at 1.87, 1 at 1.89 and 2 at 1.92 Å) and 2 F at 2.09 and 2.12 Å [TaO₄F₂ octahedron, angles 83 to 97°]", "O1": "2 Ta at 1.87 and 1.89 Å (164° apart)", "O2": "2 Ta at 1.92 Å (165° apart)", "F": "2 Ta at 2.09 and 2.12 Å (164° apart)"}, "shortest_distances_of_other_pairs_Å": {"Ta–Ta": 3.72}, "lowest_mixture_of_other_formulas": [{"formula": "Ta3O7F", "space_group": "Cmmm", "share_of_atoms": 0.688, "formation_energy_eV_per_atom": -3.161, "structure_is_from": "the Materials Project"}, {"formula": "TaOF3", "space_group": "Cmcm", "share_of_atoms": 0.312, "formation_energy_eV_per_atom": -3.42, "structure_is_from": "OQMD"}], "energy_above_that_mixture_meV_per_atom": -3}, "measured": ["Measured on TaO2F (perovskite-type with empty A site, Pm-3m): band gap 4.1 eV (powder, diffuse reflectance).", "Measured on TaO2F (Pm-3m): optical gap 4.1 eV (powder, diffuse reflectance)."], "notes_on_the_results": {"notes": ["Through its 4 O and 2 F, Ta shares corners with 6 Ta (Ta–O/F–Ta 164 to 165°).", "The crystal lies 38 meV per atom above another structure of this formula, one from our own calculations in space group P3_121. That structure has a formation energy of −3.283 eV per atom and 15.0 Å³ per atom, and is listed with 12 atoms in its primitive cell. On its own mesh of k-points, that structure's gap is 3.7 eV in r²SCAN.", "No moments survive from a start with parallel spins.", "The band gap is direct, at Γ."]}, "run_times": {"relaxation_and_ground_state": ["The learned potential PET-MAD, first guess at the structure, which DFT may not use (8 atoms): 15 s on 4 vCPUs (AMD EPYC).", "r²SCAN single point, 3 runs (8 atoms): from 6 s (60 k-points) to 18 s (7×7×7 k-mesh) on 4 vCPUs (AMD EPYC), summing to 35 s.", "r²SCAN relaxation (8 atoms, 72 k-points, 10 steps): 21 s on 4 vCPUs (AMD EPYC).", "r²SCAN single point with band energies, 3 runs (8 atoms, 72 k-points): from 6 s (bands at 17 k-points) to 16 s (bands at 143 k-points) on 4 vCPUs (AMD EPYC), summing to 30 s.", "r²SCAN+SOC single point with band energies (8 atoms, 60 k-points, bands at 11 k-points): 10 s on 4 vCPUs (AMD EPYC).", "r²SCAN+SOC single point with band energies (8 atoms, 60 k-points, with a search for the band edges over many further k-points): 14 s on 16 vCPUs (AMD EPYC).", "Together these used 11 vCPU-minutes."]}}